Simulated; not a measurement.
{"formula": "CsCe2NiS5", "space_group": "Immm", "property": "Bader charges", "method": {"name": "r²SCAN, with Bader's analysis of the density", "program": "our DFT code", "known_error": "In our tests on over 100 crystals, our DFT code's and VASP's mean charges of an element differed by 0.01 e in the median, and by about 0.3 e at most, in perchlorates, where our DFT code's match a calculation with all the electrons."}, "notes": ["Sites are numbered by element in the order of the structure's list, and are given only where an element's atoms differ by 0.05 e or more.", "A Bader charge is not an oxidation state: in a salt it's usually smaller, and in an alloy it also counts how the atoms share the space.", "Our own script averages the atoms' charges, and gives any maximum of the density on a bond between two like atoms of a non-metal or metalloid to those atoms.", "Electrons between the atoms, as in an electride, count as an atom's unless the density has a maximum there.", "The remaining notes are on the crystal's structure and ground state.", "r²SCAN leaves the 4f electron of trivalent Ce at the Fermi level, which can make an insulator a metal. A partly filled 4f shell has several states in r²SCAN, and a calculation can end in one that is up to 0.1 eV per atom above the lowest.", "Without a U, r²SCAN can turn an insulating sulfide or selenide with moments into a metal, as r²SCAN did GaV₄S₈ in our tests, though most such metals had no gap in HSE06 either.", "r²SCAN can give a metal moments that are too large, or that the real one lacks, and can choose the wrong order."], "structure": {"cell": {"a": 4.545, "b": 7.163, "c": 13.447}, "sites": [["Cs", "2a", 0, 0, 0], ["Ce", "4j", 0.5, 0, 0.2977], ["Ni", "2c", 0.5, 0.5, 0], ["S", "2d", 0.5, 0, 0.5], ["S", "8l", 0, 0.2294, 0.3532]], "relaxed_in": "r²SCAN", "starting_structure": "a calculated one from the Alexandria database"}, "values": {"mean_charges_e": {"Cs": 0.8, "Ce": 1.94, "Ni": 0.86, "S": -1.11}, "charges_of_unlike_sites_e": {"S1": -1.0, "S2": -1.13}, "mean_basin_volumes_Å3": {"Cs": 34.0, "Ce": 19.5, "Ni": 10.8, "S": 27.0}}, "ground_state": {"method": "r²SCAN", "program": "our DFT code", "energy_above_hull_meV_per_atom": 41, "magnetic_order": "antiferromagnetic"}, "run_times": {"this_property": ["Our DFT code, r²SCAN single point with Bader charges (18 atoms, 245 k-points, spin-polarised): 5.9 min on 16 vCPUs (Intel Xeon)."]}}